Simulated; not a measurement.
{"formula": "RbTlGa2Cl8", "space_group": "R-3", "property": "effective masses", "method": {"name": "r²SCAN+rVV10 without spin–orbit coupling or phonons, as the bare bands' conductivity masses, averaged over each edge's carriers at 300 K", "program": "The DFT code and BoltzTraP2 26.3.1", "known_error": "We have no test on bands as narrow as its holes', whose masses depend strongly on the functional, and whose real carriers often hop as small polarons, while in our tests the electrons' masses of 12 semiconductors were 8% off HSE06's."}, "notes": ["A carrier's mass is the harmonic mean over directions.", "The distance to the next band is the least at one k-point, among the states within 0.1 eV of the edge.", "Spin–orbit coupling on its heavy atoms can change the masses markedly.", "Coordinates of k are in the reciprocal axes of the conventional cell.", "The remaining notes are on the crystal's structure and ground state.", "Without spin–orbit coupling, the gap in r²SCAN+rVV10 of a halide of Tl or Pb is typically about 10% too narrow."], "caution": "Some of these results are doubtful; see the notes after them.", "structure": {"cell": {"a": 6.78, "c": 26.29}, "sites": [["Rb", "3a", 0, 0, 0], ["Tl", "3b", 0, 0, 0.5], ["Ga", "6c", 0, 0, 0.2374], ["Cl", "6c", 0, 0, 0.1548], ["Cl", "18f", -0.0043, 0.4242, 0.9332]], "relaxed_in": "r²SCAN+rVV10", "starting_structure": "a calculated one from the Alexandria database"}, "values": {"electron_mass_mₑ": 0.9, "electron_masses_by_direction_mₑ": {"in the ab plane": 0.68, "along c": 2.4}, "electron_density_of_states_mass_mₑ": 1.1, "effective_density_of_conduction_states_at_300_K_per_cm3": 2.8e+19, "conduction_bottom_at": "Γ", "distance_to_the_next_conduction_band_eV": 0.26, "hole_mass_mₑ": 8.1, "hole_masses_by_direction_mₑ": {"in the ab plane": 7.8, "along c": 8.8}, "hole_density_of_states_mass_mₑ": 13, "effective_density_of_valence_states_at_300_K_per_cm3": 1.2e+21, "valence_top_at": "near k = (0.57, −0.38, 0.92)", "distance_to_the_next_valence_band_eV": 0.16}, "ground_state": {"method": "r²SCAN+rVV10", "program": "dft", "energy_above_hull_meV_per_atom": 5, "magnetic_order": "none"}, "notes_on_the_results": {"notes": ["With spin–orbit coupling the conduction bottom is at the zone-boundary point k = (0, 0, 1.5), so the electrons' masses may differ from these."]}, "run_times": {"this_property": ["r²SCAN+rVV10 single point with band energies, 5 runs (12 atoms, 32 k-points): from 5 s (bands at 35 k-points) to 10 s (bands at 320 k-points) on 16 vCPUs (AMD EPYC), summing to 42 s.", "r²SCAN+rVV10 single point with band energies (12 atoms, 32 k-points, bands at 1 k-point): 12 s on 4 vCPUs (Intel Xeon).", "BoltzTraP2, band interpolation and Boltzmann transport (12 atoms, 8 bands, 399 irreducible k-points): 5 s on 4 vCPUs (AMD EPYC).", "Together these used 12 vCPU-minutes."]}}